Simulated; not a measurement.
{"title": "On CuCl₂(001), one Cu atom takes 2 acac in exchange for the surface's halide", "sort": "ligand exchange", "process": "A model of a step in thermal atomic layer etching. Materials and reagents are varied systematically, so this pair needn't be a known or workable etch.", "surface": "CuCl₂(001). The reacting atom is one of the top Cu atoms, chosen for its low coordination. It starts with 4 Cl as neighbours, of which no Cl is terminal.", "notation": "Each energy is that of its equation's right side less the left, so it's negative where energy is released. What isn't in square brackets is a gas. acac is acetylacetonate.", "series": [{"series": "On chlorides, heavier halides and chlorinated surfaces, a metal atom takes 2 acac in exchange for the surface's halide", "what_changes": "the surface", "here": "CuCl₂(001)"}, {"series": "On CuCl₂(001), one Cu atom takes 2 of an anionic ligand in exchange for the surface's halide", "what_changes": "the ligand", "here": "acac"}, {"series": "On CuCl₂(001), one Cu atom takes one acac after another", "what_changes": "their number", "here": 2}, {"series": "On chlorides, heavier halides and chlorinated surfaces, a metal atom takes as many acac as its valence", "what_changes": "the surface", "here": "CuCl₂(001)"}], "method": {"slab": "The slab was cut from the crystal, at r²SCAN+rVV10's lattice, as a stoichiometric and nonpolar one whose ending the learned potential PET-MAD chose. Both its sides were relaxed in r²SCAN+rVV10 before its lowest atoms were held. Its ions start in high spin, all parallel. The searches for lower electronic states keep that order, and no Hubbard U is used. For this record DFT relaxed all but the 30 held atoms of the slab's 90 (Cu₃₀Cl₆₀), in a periodic cell of 13.04 by 13.04 Å at 101° (1.67 nm²) that is 27.5 Å high.", "dft": "Plane-wave PAW DFT in our DFT code, with a cutoff of 570 eV (around which the plane waves fade out), the Γ point alone, Gaussian smearing of 0.02 eV and a dipole correction. Each gas is one molecule in a box, at the same cutoff. Structures were converged on r²SCAN+rVV10's own forces, to 0.03 eV/Å unless a doubt says otherwise, by our optimiser, in which a learned potential only chooses the next point. Each energy is then a single point with a search for lower electronic states, magnetic ones included. The values in HSE06-D3(BJ), rev-vdW-DF2 and RPBE are such single points on r²SCAN+rVV10's structures, and not those methods' own minima or saddles. RPBE has no dispersion term, so can put a state that dispersion binds, as it does a large adsorbed molecule, far too high.", "search": "Each changed surface was searched with the potential PET-MAD-S 1.6, learned from r²SCAN without spin, with D3(BJ) added, in 144 to 576 relaxations from random starts, short hot dynamics, ligands placed anew and hops of anions. The lowest forms were then annealed and ranked again by a second learned potential, for further starts. Only forms in which every ligand is whole and bonded to the reacting atom, and no other metal atom has moved by over 1.6 Å, were counted. Those counts include a deeper search, from new starts and with more moves of anions, for the surface with 2 acac on its Cu atom and 2 Cl fewer and the surface without its Cu atom and 2 Cl. The vacancy was also searched without the limit on moves, which gained 0.1 eV at most. Molecules' shapes and spins were searched with the learned potential OrbMol-v2. DFT relaxed the lowest one or few of each, and its own lowest is given. A lower form may exist.", "crystal": "The bulk crystal is CuCl₂ in the space group C2/m, relaxed in r²SCAN+rVV10, with a 7×7×4 mesh of k-points. It starts as a ferromagnet, and its largest moment in μB ends at 0.7 in HSE06-D3(BJ), 0.5 in RPBE, 0.5 in rev-vdW-DF2 and 0.6 in r²SCAN+rVV10."}, "known_errors": ["This sort missed our check against the temperatures at which chlorosilanes and TiCl₄ begin to etch fluoride powders, which tests only an order. Over 17 cases, the energy of an atom's whole removal from one flat face in r²SCAN+rVV10 put 28 of 38 like pairs (74%) in the measured order, where the mark was 75% and chance gives 50%. Those cases rest on seven slabs, and no other ligand or sort of surface was tested.", "A search with twice the effort and another seed led DFT to a form of one of the changed surfaces over 0.1 eV lower in 11 of 46 repeated cases (by up to 1.33 eV). Those repeats were made without any deeper search. On halides, slabs with 1.5 to 2.1 times the atoms changed 12 cases' energies by 0.076 eV on average (2.1% of their mean size), and by at most 0.22. VASP, on the same structures and where it found the same total moments, changed 26 cases' energies by 0.035 eV on average (1.3% of their mean size), and by at most 0.18. A finer k-mesh changed 24 cases' energies by 0.007 eV on average (0.2% of their mean size), and by at most 0.08.", "With two or more ligands on the atom, one search alone can miss a far lower form. ", "Molecules and crystals passed our check of the changes between like cases, against measured or tabulated enthalpies, which include the vibrations that these energies lack. r²SCAN+rVV10's mean errors, with their shares of the enthalpies' mean size, were 0.17 eV (5%) for 19 sublimations of halides, 0.10 eV (9%) for 13 gaseous dimers and adducts, 0.31 eV (33%) for 9 gas reactions that each exchange two to four F for Cl (half of it from InF₃ alone) and 0.33 eV (35%) for 4 reactions that form gaseous acetylacetonates. In the first two groups its values mostly lie above the enthalpies. On r²SCAN+rVV10's structures the four shares were 4, 8, 50 and 52% in HSE06-D3(BJ); 11, 10, 39 and 46% in rev-vdW-DF2; 43, 42, 41 and 53% in RPBE; 4, 5, 35 and 24% in ωB97M-V.", "Energies are electronic ones, extrapolated to no smearing, with no zero-point, thermal or entropy terms and no spin–orbit coupling. They hold for this slab and coverage, and the slab's size wasn't varied for this case.", "These are differences between minima. No barrier was calculated, nor any decomposition of the ligands, and each gas is the one written molecule, though some would condense or form larger ones."], "doubts": ["Some of these results are doubtful; see the notes after them."], "values": [{"quantity": "energy to take up the last ligand from its acid", "definition": "[the surface with 1 acac on its Cu atom and 1 Cl fewer] + Hacac → [the surface with 2 acac on its Cu atom and 2 Cl fewer] + HCl", "eV": {"r²SCAN+rVV10": 0.41, "HSE06-D3(BJ)": 1.4, "rev-vdW-DF2": -0.16, "RPBE": 0.28}, "agreement": "The 3 methods with dispersion disagree on the sign, and span 1.56 eV, at least twice the size of r²SCAN+rVV10's value. RPBE, without dispersion, has the same sign as r²SCAN+rVV10."}, {"quantity": "energy for the atom to leave with its ligands", "definition": "[the surface with 2 acac on its Cu atom and 2 Cl fewer] → [the surface without its Cu atom and 2 Cl] + Cu(acac)₂", "eV": {"r²SCAN+rVV10": 1.56, "HSE06-D3(BJ)": 0.69, "rev-vdW-DF2": 1.78, "RPBE": -0.03}, "agreement": "The 3 methods with dispersion agree on the sign, and span 1.09 eV, or 70% of r²SCAN+rVV10's value."}, {"quantity": "energy for the atom to leave as its plain halide", "definition": "[the starting surface] → [the surface without its Cu atom and 2 Cl] + CuCl₂", "eV": {"r²SCAN+rVV10": 3.57, "HSE06-D3(BJ)": 3.71, "rev-vdW-DF2": 2.79, "RPBE": 1.26}, "agreement": "The 3 methods with dispersion agree on the sign, and span 0.92 eV, or 26% of r²SCAN+rVV10's value. RPBE, without dispersion, has the same sign as r²SCAN+rVV10."}, {"quantity": "energy of the whole removal from this site", "definition": "[the starting surface] + 2 Hacac → [the surface without its Cu atom and 2 Cl] + Cu(acac)₂ + 2 HCl", "eV": {"r²SCAN+rVV10": 3.1, "HSE06-D3(BJ)": 3.35, "rev-vdW-DF2": 2.69, "RPBE": 1.45}, "agreement": "The 3 methods with dispersion agree on the sign, and span 0.66 eV, or 21% of r²SCAN+rVV10's value. RPBE, without dispersion, has the same sign as r²SCAN+rVV10."}, {"quantity": "energy of the whole removal from the bulk crystal", "definition": "[one Cu atom's share of the bulk crystal] + 2 Hacac → Cu(acac)₂ + 2 HCl", "eV": {"r²SCAN+rVV10": 1.55, "HSE06-D3(BJ)": 1.75, "rev-vdW-DF2": 1.47, "RPBE": 0.73}, "agreement": "The 3 methods with dispersion agree on the sign, and span 0.28 eV, or 18% of r²SCAN+rVV10's value. RPBE, without dispersion, has the same sign as r²SCAN+rVV10."}], "notes": ["In 5 of the slabs the program warned of a lower magnetic state than the order that is kept.", "In the search for the surface with 2 acac on its Cu atom and 2 Cl fewer, the learned potential met a form 0.22 eV below its own lowest, in which a ligand broke up or bonded to another atom than a metal's, and which DFT didn't calculate. That form was passed over, so the state may be metastable.", "With 2 acac, the Cu atom has moved 4.6 Å from its site, and is already partly removed.", "In RPBE and rev-vdW-DF2 a slab has next to no gap where r²SCAN+rVV10 gives it one, so those values are less sure.", "HSE06-D3(BJ)'s values are less sure, since the program warned of the surface with 2 acac on its Cu atom and 2 Cl fewer and the surface without its Cu atom and 2 Cl (gap may close, unstable filling, lower energy magnetic state).", "rev-vdW-DF2's values are less sure, since the program warned of the starting surface, the surface with 1 acac on its Cu atom and 1 Cl fewer, the surface with 2 acac on its Cu atom and 2 Cl fewer, the surface without its Cu atom and 2 Cl and CuCl₂ (lower energy magnetic state, fractionally occupied shell).", "RPBE's values are less sure, since the program warned of the starting surface, the surface with 1 acac on its Cu atom and 1 Cl fewer, the surface with 2 acac on its Cu atom and 2 Cl fewer, the surface without its Cu atom and 2 Cl and CuCl₂ (lower energy magnetic state, changed orbitals)."], "states": {"about": "All of these are r²SCAN+rVV10's, unless a key names another method. An atom's number is its place in the cell, and a bonded neighbour is any atom within about 1.3 times the sum of the covalent radii. Atoms' moments are Hirshfeld's. A slab's gap and edges are those of the whole thin slab at its k-points, surface states and underside included, so they aren't the material's own. Where a molecule has no bound empty level, its LUMO is a state of its box. The dipole is the whole cell's, and is positive where its positive end is on top. Numbers differ from state to state. Positions are those of the reacting atom, its ligands and their bonded neighbours, or of the atoms around a vacancy, with the vacuum along +z.", "each": [{"state": "the starting surface", "formula": "Cu₃₀Cl₆₀", "bonded_neighbours_Å": {"Cu22": "Cl46 2.28, Cl54 2.28, Cl73 2.28, Cl81 2.28"}, "bonds_that_tie_it_to_the_surface_Å": {"Cu22": [2.28, 2.28, 2.28, 2.28]}, "bader_charges_e": {"Cu22": 1.01}, "moments_muB": {"cell": 30.0, "Cu22": 0.58, "sizes on the other Cu": "0.58 to 0.58"}, "gap_eV": {"r²SCAN+rVV10": 0.87, "HSE06-D3(BJ)": 2.53}, "band_edges_from_the_vacuum_eV": {"r²SCAN+rVV10": {"highest_filled": -7.12, "lowest_empty": -6.25}, "HSE06-D3(BJ)": {"highest_filled": -7.99, "lowest_empty": -5.46}}, "dipole_e_Å": 0.0, "positions_Å": "Cu22 5.84 7.99 13.11; Cl46 7.50 8.77 11.75; Cl54 5.40 6.21 11.75; Cl73 6.27 9.77 14.47; Cl81 4.18 7.21 14.47"}, {"state": "the surface with 1 acac on its Cu atom and 1 Cl fewer", "formula": "Cu₃₀C₅H₇O₂Cl₅₉", "other_starts_relaxed_by_dft_lie_higher_by_eV": [0.03, 0.28, 0.28], "bonded_neighbours_Å": {"Cu22": "O96 1.89, O90 2.00, Cl80 2.26, Cl72 2.31"}, "bonds_that_tie_it_to_the_surface_Å": {"Cu22": [2.26, 2.31]}, "ligands'_bonds_to_metal_atoms_Å": ["acac: O90–Cu22 2.00, O90–Cu25 2.05, O96–Cu22 1.89"], "rise_from_its_starting_place_Å": 1.74, "bader_charges_e": {"Cu22": 1.12, "O90": -1.19, "O96": -1.16, "sum over the ligands": -0.49}, "moments_muB": {"cell": 30.0, "Cu22": 0.62, "sizes on the other Cu": "0.57 to 0.60"}, "gap_eV": {"r²SCAN+rVV10": 0.6, "HSE06-D3(BJ)": 2.29}, "dipole_e_Å": 1.18}, {"state": "the surface with 2 acac on its Cu atom and 2 Cl fewer", "formula": "Cu₃₀C₁₀H₁₄O₄Cl₅₈", "other_starts_relaxed_by_dft_lie_higher_by_eV": [0.17, 0.25, 0.35, 0.36], "bonded_neighbours_Å": {"Cu22": "O109 1.84, O89 1.84, O95 1.84, O103 1.84"}, "bonds_that_tie_it_to_the_surface_Å": {"Cu22": "none"}, "ligands'_bonds_to_metal_atoms_Å": ["acac: O89–Cu22 1.84, O95–Cu22 1.84", "acac: O103–Cu22 1.84, O109–Cu22 1.84"], "rise_from_its_starting_place_Å": 4.11, "bader_charges_e": {"Cu22": 1.32, "O89": -1.1, "O95": -1.1, "O103": -1.09, "O109": -1.09, "sum over the ligands": -0.52}, "moments_muB": {"cell": 28.16, "Cu22": 0.07, "sizes on the other Cu": "0.40 to 0.59"}, "gap_eV": {"r²SCAN+rVV10": 0.04, "HSE06-D3(BJ)": 0.01}, "dipole_e_Å": 1.3, "positions_Å": "Cu22 4.16 7.00 17.22; O89 3.63 5.25 17.38; C90 2.43 4.84 17.45; C91 2.29 3.34 17.48; C92 1.30 5.65 17.54; C93 1.41 7.04 17.63; C94 0.18 7.88 17.85; O95 2.50 7.70 17.58; H96 2.62 2.98 18.46; H97 2.94 2.91 16.72; H98 1.26 3.04 17.31; H99 0.32 5.20 17.55; H100 0.33 8.87 17.42; H101 0.02 7.97 18.92; H102 -0.69 7.40 17.40; O103 5.85 6.31 16.93; C104 6.85 6.98 16.51; C105 8.02 6.15 16.07; C106 6.90 8.37 16.43; C107 5.86 9.17 16.87; C108 5.99 10.66 16.89; O109 4.73 8.75 17.30; H110 7.84 5.85 15.03; H111 8.08 5.24 16.66; H112 8.94 6.72 16.11; H113 7.81 8.84 16.07; H114 5.70 11.04 17.87; H115 5.28 11.08 16.17; H116 7.00 10.98 16.64"}, {"state": "Hacac", "formula": "C₅H₈O₂", "bonded_neighbours_Å": {"H1": "O8 1.03"}, "bader_charges_e": {"H1": 0.65, "O8": -1.2}}, {"state": "HCl", "formula": "HCl", "bonded_neighbours_Å": {"H1": "Cl2 1.28"}, "bader_charges_e": {"H1": 0.29, "Cl2": -0.29}}, {"state": "the surface without its Cu atom and 2 Cl", "formula": "Cu₂₉Cl₅₈", "other_starts_relaxed_by_dft_lie_higher_by_eV": [0.18, 0.59], "bonded_neighbours_Å": {"Cl53": "Cu24 2.13, Cu10 2.65", "Cl45": "Cu18 2.13, Cu6 2.65", "Cu24": "Cl53 2.13, Cl84 2.23, Cl61 2.26, Cl81 2.55", "Cu18": "Cl45 2.13, Cl69 2.23, Cl39 2.26, Cl70 2.55", "Cu10": "Cl54 2.27, Cl51 2.28, Cl62 2.29, Cl59 2.32, Cl53 2.65", "Cu6": "Cl54 2.27, Cl51 2.28, Cl46 2.29, Cl43 2.32, Cl45 2.65"}, "moments_muB": {"cell": 29.0, "sizes on the other Cu": "0.57 to 0.59"}, "gap_eV": {"r²SCAN+rVV10": 0.5, "HSE06-D3(BJ)": 2.05}, "dipole_e_Å": 0.07, "positions_Å": "Cu6 9.26 7.32 13.03; Cu10 7.19 4.78 13.03; Cu18 7.91 10.75 12.78; Cu24 3.55 5.42 12.78; Cl45 7.45 8.87 11.88; Cl53 5.30 6.25 11.88"}, {"state": "Cu(acac)₂", "formula": "CuC₁₀H₁₄O₄", "bonded_neighbours_Å": {"Cu1": "O16 1.91, O2 1.91, O22 1.91, O8 1.91"}, "bader_charges_e": {"Cu1": 1.21, "O2": -1.18, "O8": -1.18, "O16": -1.18, "O22": -1.18}, "moments_muB": {"molecule": 1.0, "Cu1": 0.62}, "homo_lumo_gap_eV": {"r²SCAN+rVV10": 1.88, "HSE06-D3(BJ)": 4.15}, "positions_Å": "Cu1 8.49 11.00 10.51; O2 7.73 11.63 12.15; C3 7.83 12.81 12.62; C4 7.13 13.03 13.93; C5 8.53 13.86 12.01; C6 9.20 13.74 10.79; C7 9.92 14.93 10.22; O8 9.28 12.69 10.09; H9 6.07 12.81 13.80; H10 7.25 14.04 14.29; H11 7.52 12.32 14.66; H12 8.54 14.82 12.51; H13 9.83 15.82 10.85; H14 9.52 15.15 9.23; H15 10.98 14.68 10.09; O16 7.71 9.31 10.94; C17 7.77 8.26 10.24; C18 7.07 7.07 10.82; C19 8.44 8.14 9.01; C20 9.13 9.20 8.40; C21 9.81 8.98 7.08; O22 9.23 10.37 8.87; H23 7.49 6.84 11.79; H24 7.14 6.19 10.18; H25 6.02 7.32 10.98; H26 8.42 7.19 8.51; H27 10.87 9.22 7.19; H28 9.40 9.68 6.35; H29 9.70 7.96 6.72"}, {"state": "CuCl₂", "formula": "CuCl₂", "bonded_neighbours_Å": {"Cu1": "Cl2 2.03, Cl3 2.03"}, "bader_charges_e": {"Cu1": 0.87, "Cl3": -0.43}, "moments_muB": {"molecule": 1.0, "Cu1": 0.49, "Cl2": 0.26, "Cl3": 0.26}}]}, "notes_on_the_results": {"doubts": ["In the surface with 2 acac on its Cu atom and 2 Cl fewer no anion ties that atom to the surface, and CuC₁₀H₁₄O₄ is held as a cation, with a Bader charge of +0.8. So that state is an ion pair, and not an adsorbed neutral molecule.", "In the surface with 2 acac on its Cu atom and 2 Cl fewer Cu22 has lost its one unpaired spin, so it has gained or lost an electron, which the equation doesn't show.", "In the surface with 2 acac on its Cu atom and 2 Cl fewer the gap has closed, or nearly, so electrons have probably moved in a way that this functional and cell describe poorly."]}, "run_times": ["r²SCAN+rVV10 relaxation in our DFT code, with the learned potential PET-MAD choosing the steps, 17 runs (87 to 116 atoms): 189 to 673 s each on 16 vCPUs (AMD EPYC).", "r²SCAN+rVV10 single point in our DFT code, with a search for lower electronic states, 17 runs (87 to 116 atoms): 120 to 248 s each on 16 vCPUs (AMD EPYC).", "search for low forms with the learned potential PET-MAD and D3(BJ), 7 runs (87 to 116 atoms): 1,034 to 5,918 s each on 16 vCPUs (AMD EPYC, Intel Xeon).", "search for low forms with the learned potential PET-MAD and D3(BJ) (90 atoms): 885 s on 32 vCPUs (Intel Xeon).", "rev-vdW-DF2 single point in our DFT code, with a search for lower electronic states, 5 runs (87 to 116 atoms): 92 to 211 s each on 16 vCPUs (AMD EPYC).", "RPBE single point in our DFT code, with a search for lower electronic states, 5 runs (87 to 116 atoms): 75 to 119 s each on 16 vCPUs (AMD EPYC).", "HSE06-D3(BJ) single point in our DFT code, with a search for lower electronic states, 5 runs (87 to 116 atoms): 19 to 76 s each on one H200.", "anneals by molecular dynamics, and relaxations with a learned potential, and not DFT, 4 runs (87 to 116 atoms): 73 to 112 s each on one shared H100.", "search for a molecule's low forms with the learned potential OrbMol-v2, 4 runs (2 to 29 atoms): 9 to 531 s each on 8 vCPUs (AMD EPYC).", "r²SCAN+rVV10 relaxation of a molecule in our DFT code, with the learned potential OrbMol-v2 choosing the steps, 5 runs (2 to 29 atoms): 13 to 1,410 s each on 16 vCPUs (AMD EPYC).", "r²SCAN+rVV10 single point of a molecule in our DFT code, with a search for lower electronic states, 3 runs (2 to 15 atoms): 37 to 78 s each on 8 vCPUs (AMD EPYC).", "rev-vdW-DF2 single point of a molecule in our DFT code, with a search for lower electronic states, 3 runs (2 to 15 atoms): 21 to 66 s each on 8 vCPUs (AMD EPYC).", "RPBE single point of a molecule in our DFT code, with a search for lower electronic states, 3 runs (2 to 15 atoms): 9 to 74 s each on 8 vCPUs (AMD EPYC).", "HSE06-D3(BJ) single point of a molecule in our DFT code, with a search for lower electronic states, 3 runs (3 to 29 atoms): 13 to 18 s each on one H200.", "ωB97M-V single point of a molecule in our DFT code, with a search for lower electronic states, 3 runs (3 to 29 atoms): 19 to 25 s each on one H200.", "HSE06-D3(BJ) single point of a molecule in our DFT code, with a search for lower electronic states (2 atoms): 17 s on 8 vCPUs (AMD EPYC).", "ωB97M-V single point of a molecule in our DFT code, with a search for lower electronic states (2 atoms): 60 s on 8 vCPUs (AMD EPYC).", "r²SCAN+rVV10 single point of a molecule in our DFT code, with a search for lower electronic states (29 atoms): 98 s on 16 vCPUs (AMD EPYC).", "rev-vdW-DF2 single point of a molecule in our DFT code, with a search for lower electronic states (29 atoms): 56 s on 16 vCPUs (AMD EPYC).", "RPBE single point of a molecule in our DFT code, with a search for lower electronic states (29 atoms): 36 s on 16 vCPUs (AMD EPYC).", "r²SCAN+rVV10 single point of the bulk crystal in our DFT code, with a search for lower electronic states (3 atoms): 8 s on 16 vCPUs (AMD EPYC).", "rev-vdW-DF2 single point of the bulk crystal in our DFT code, with a search for lower electronic states (3 atoms): 7 s on 16 vCPUs (AMD EPYC).", "RPBE single point of the bulk crystal in our DFT code, with a search for lower electronic states (3 atoms): 7 s on 16 vCPUs (AMD EPYC).", "HSE06-D3(BJ) single point of the bulk crystal in our DFT code, with a search for lower electronic states (3 atoms): 12 s on one H100."]}